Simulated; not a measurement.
{"material": "amorphous Sn₇₂Si₂₈ oxide", "family": "amorphous oxide semiconductors", "design": {"base": "Sn", "second": "Si", "second_percent": 28, "third": null, "third_percent": 0, "fourth": null, "fourth_percent": 0}, "nominal_atomic_percent": {"O": 66.67, "Si": 9.33, "Sn": 24.0}, "method": "One cell of this glass, which learned potentials quenched from the melt and DFT then relaxed. One cell's values scatter about the glass's. Springs kept the hot anions from pairing. So fast a quench leaves more disorder than a real glass has, and the composition may really crystallise or unmix. VASP then calculated the cells in r²SCAN+rVV10 at one k-point, without spin. A cell counts as relaxed if no force is over 0.15 eV/Å. A learned potential proposes how the ions follow a strain or a field, and directions in which it slides are pinned. That can leave one cell's modulus a fifth too high. The moduli are Voigt's averages, an upper bound. Neighbours are counted within 1.32 times the cation's usual distance to its three nearest anions, and their means are over the cations. The mean bond length averages each kind of bond's median. The formation energy is from the elements' crystals and molecules, whose runs had their own cutoff and k-meshes, with no correction. The electrons' responses are plain r²SCAN's. ε∞ is from our DFT code, by perturbation theory on a 3×3×3 mesh, with the cells as VASP had relaxed them. The ions' part of κ is VASP's, with Born charges from a finite field at one k-point. The spectrum is VASP's, of independent electrons on a 3×3×3 mesh, with the empty bands raised by HSE06's shift. Tauc's line is fitted where α is 30,000 to 200,000 per cm, and no gap is given where it ends well below the cells' lowest transitions. The index is at 633 nm, from our DFT code's ε∞, with that spectrum's dispersion.", "check_against_measurements": {"summary": "Against measurements on dense films and bulk glasses of oxides and oxynitrides, this method's mean error, and its root-mean-square error in a change, were: density 1% low and 5% (45 cases); Young's modulus 18% low and 21% (29 cases); index 1% high and 3% (34 cases); dielectric constant κ 3% low and 37% (76 cases); Tauc gap 13% low and 23% (31 cases, and 1 with no value). Over amorphous materials of all sorts, they were 1% high and 2% for 50 bond lengths, and 1% high and 13% for 53 coordination numbers. No formation energy or thermal conductivity was compared. Those cases had ε∞ from VASP's finite field at one k-point, so the index and κ with our DFT code's ε∞ haven't been compared with measurements.", "properties": {"density": {"bar": "met", "least_change_taken_as_resolved": "12%"}, "Young's modulus": {"bar": "missed, with an error in a change of 21% (23% among films), against a bar of 11% and 64% for predicting no change", "least_change_taken_as_resolved": "26%"}, "refractive index": {"bar": "missed, with an error in a change of 4.1% among films, against a bar of 3.5% and 19% for predicting no change", "least_change_taken_as_resolved": "7%"}, "dielectric constant κ": {"bar": "missed, with an error in a change of 37% (45% among films), against a bar of 15% and 90% for predicting no change", "least_change_taken_as_resolved": "57%"}, "mean bond length": {"bar": "missed, with an error in a change of 2.7% among films, against a bar of 2% and 22% for predicting no change", "least_change_taken_as_resolved": "4%"}, "mean coordination number": {"bar": "missed, with an error in a change of 13% (15% among films), against a bar of 10% and 69% for predicting no change", "least_change_taken_as_resolved": "17%"}}}, "atoms_in_the_cell": {"O": 66, "Si": 9, "Sn": 24}, "density_g_per_cm3": 4.971, "youngs_modulus_gpa": 78.199, "mean_coordination": 5.061, "mean_bond_length_angstrom": 1.957, "formation_energy_ev_per_atom": -1.999, "static_dielectric_constant": 9.792, "refractive_index": 1.878, "bulk_modulus_gpa": 67.955, "shear_modulus_gpa": 29.888, "electronic_dielectric_constant": 3.405, "hse06_gap_between_levels_at_gamma_ev": 2.856, "failures": [], "structure_from_the_learned_potential": {"cubic_cell_side_angstrom": 11.174, "positions_angstrom": {"O": [[2.614, 0.375, 7.736], [9.15, 3.228, 1.693], [7.089, 2.184, 6.715], [10.092, 7.345, 0.494], [4.526, 1.763, 3.931], [1.458, 7.494, 0.134], [9.686, 1.345, 10.148], [7.438, 11.049, 4.413], [6.866, 8.095, 0.333], [10.963, 0.061, 8.199], [8.544, 6.42, 6.952], [6.734, 6.954, 8.849], [7.346, 4.229, 5.304], [5.519, 10.57, 10.753], [7.127, 5.598, 0.281], [10.27, 3.996, 7.668], [6.642, 7.061, 4.67], [2.985, 10.521, 10.467], [6.174, 3.543, 2.899], [2.031, 9.316, 6.163], [5.905, 9.344, 3.119], [4.942, 5.554, 6.079], [4.175, 6.722, 3.813], [7.086, 2.387, 0.231], [0.311, 1.95, 0.798], [0.677, 2.811, 3.243], [1.867, 3.919, 0.172], [8.319, 8.776, 2.383], [4.284, 2.38, 9.971], [8.275, 10.777, 0.291], [7.921, 5.681, 2.675], [1.185, 0.656, 5.006], [9.374, 1.376, 6.104], [4.277, 2.713, 6.845], [7.794, 11.046, 8.408], [3.665, 4.132, 3.446], [9.807, 4.438, 4.966], [1.654, 0.408, 2.396], [5.938, 0.433, 1.909], [10.561, 6.01, 2.827], [5.456, 11.158, 6.058], [2.588, 6.903, 7.312], [9.179, 7.627, 4.711], [4.756, 8.255, 5.932], [10.146, 0.749, 2.481], [4.327, 8.202, 10.614], [11.088, 9.989, 10.508], [10.363, 9.721, 5.707], [4.199, 5.608, 1.329], [0.19, 7.315, 6.663], [8.929, 5.534, 9.441], [7.218, 4.417, 7.924], [4.701, 5.176, 9.801], [3.641, 10.337, 4.458], [9.623, 8.612, 8.777], [1.333, 8.82, 8.607], [10.747, 3.754, 10.26], [4.524, 9.661, 8.41], [1.473, 4.654, 5.463], [7.749, 9.264, 6.307], [1.517, 1.76, 9.717], [2.12, 3.957, 8.435], [1.91, 5.803, 2.727], [0.243, 5.982, 8.957], [4.285, 2.657, 1.333], [1.085, 8.607, 3.225]], "Si": [[10.304, 4.765, 9.114], [4.287, 9.68, 9.987], [7.785, 5.894, 8.314], [4.675, 2.988, 2.942], [0.435, 1.477, 2.373], [1.542, 8.116, 7.127], [3.531, 5.63, 2.834], [0.821, 2.848, 10.746], [5.064, 6.894, 5.19]], "Sn": [[8.335, 5.832, 4.645], [0.028, 7.942, 9.995], [7.407, 4.021, 1.483], [9.147, 1.431, 0.843], [3.078, 2.245, 8.294], [3.747, 4.151, 11.121], [5.408, 0.02, 3.932], [0.382, 4.622, 3.846], [10.99, 0.267, 6.264], [7.449, 0.175, 6.508], [1.398, 5.335, 7.257], [5.402, 1.34, 0.152], [6.811, 9.849, 1.303], [5.797, 3.854, 6.593], [1.755, 10.285, 3.887], [0.649, 7.235, 1.898], [7.597, 8.923, 4.298], [5.647, 6.762, 10.484], [3.943, 9.957, 6.552], [9.505, 8.228, 6.71], [8.327, 7.048, 1.282], [8.817, 3.279, 6.434], [1.405, 10.856, 9.354], [9.342, 10.672, 9.531]]}}, "structure_relaxed_by_dft": {"cubic_cell_side_angstrom": 11.157, "positions_angstrom": {"O": [[2.608, 0.365, 7.709], [9.146, 3.241, 1.665], [7.084, 2.183, 6.715], [10.069, 7.339, 0.484], [4.515, 1.756, 3.942], [1.466, 7.477, 0.133], [9.66, 1.351, 10.117], [7.433, 11.044, 4.403], [6.862, 8.078, 0.327], [10.947, 0.058, 8.192], [8.53, 6.414, 6.941], [6.715, 6.968, 8.838], [7.336, 4.228, 5.297], [5.517, 10.543, 10.742], [7.1, 5.575, 0.279], [10.247, 4.009, 7.657], [6.64, 7.061, 4.66], [2.986, 10.524, 10.467], [6.174, 3.513, 2.906], [2.024, 9.305, 6.146], [5.896, 9.324, 3.111], [4.945, 5.554, 6.075], [4.175, 6.725, 3.807], [7.062, 2.374, 0.229], [0.314, 1.926, 0.786], [0.715, 2.806, 3.215], [1.861, 3.918, 0.162], [8.311, 8.755, 2.375], [4.281, 2.368, 9.951], [8.276, 10.747, 0.297], [7.909, 5.664, 2.676], [1.187, 0.661, 4.986], [9.378, 1.385, 6.096], [4.282, 2.711, 6.845], [7.781, 11.025, 8.397], [3.666, 4.135, 3.447], [9.8, 4.425, 4.952], [1.649, 0.377, 2.384], [5.932, 0.432, 1.908], [10.534, 5.987, 2.802], [5.449, 11.147, 6.052], [2.593, 6.878, 7.288], [9.186, 7.62, 4.701], [4.758, 8.265, 5.928], [10.119, 0.759, 2.487], [4.306, 8.186, 10.627], [11.08, 9.972, 10.508], [10.347, 9.724, 5.7], [4.205, 5.599, 1.325], [0.188, 7.302, 6.665], [8.916, 5.556, 9.438], [7.2, 4.418, 7.94], [4.67, 5.176, 9.773], [3.634, 10.314, 4.436], [9.612, 8.599, 8.766], [1.346, 8.805, 8.598], [10.718, 3.746, 10.251], [4.501, 9.636, 8.405], [1.464, 4.656, 5.444], [7.737, 9.252, 6.298], [1.513, 1.753, 9.693], [2.098, 3.937, 8.401], [1.908, 5.799, 2.72], [0.251, 5.975, 8.963], [4.277, 2.65, 1.338], [1.05, 8.592, 3.22]], "Si": [[10.282, 4.768, 9.112], [4.279, 9.661, 9.984], [7.768, 5.901, 8.309], [4.663, 2.979, 2.95], [0.439, 1.461, 2.365], [1.551, 8.1, 7.115], [3.531, 5.63, 2.83], [0.814, 2.84, 10.724], [5.061, 6.899, 5.187]], "Sn": [[8.326, 5.831, 4.645], [0.031, 7.927, 9.98], [7.388, 4.004, 1.481], [9.141, 1.432, 0.835], [3.071, 2.234, 8.277], [3.743, 4.142, 11.108], [5.398, 0.016, 3.925], [0.381, 4.606, 3.822], [10.992, 0.278, 6.263], [7.439, 0.178, 6.497], [1.373, 5.329, 7.242], [5.382, 1.328, 0.156], [6.8, 9.826, 1.294], [5.797, 3.858, 6.598], [1.747, 10.255, 3.888], [0.642, 7.222, 1.89], [7.595, 8.912, 4.287], [5.628, 6.752, 10.469], [3.932, 9.959, 6.547], [9.493, 8.223, 6.701], [8.311, 7.023, 1.281], [8.811, 3.279, 6.415], [1.405, 10.838, 9.349], [9.325, 10.649, 9.526]]}}, "run_times": ["r²SCAN response to a field in our DFT code, 4 runs (99 to 102 atoms): 29 to 35 s each on one H100."]}